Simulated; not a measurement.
{"formula": "Ba2Tb2Cu2Ti2O11", "space_group": "P4/mmm", "property": "orbital make-up of the electronic states", "method": {"name": "r²SCAN+U (U = 3 eV on Cu and 1.4 eV on Ti), with Löwdin's projections of the states", "program": "our DFT code", "known_error": "In our tests on eleven compounds of Cr to Ni, VASP's U, which acts on other orbitals than our DFT code's, gave the d states 1 to 9 points more of the valence edge, in one made the lowest empty state another band's, and moved the d states' centre up by up to 0.4 eV and the anion's p down by up to 0.6 in the five where those were compared, while another choice of orbitals often changes a share by 10 to 60% of itself."}, "notes": ["Our DFT code projects the states on free atoms' orbitals, made orthogonal by Löwdin's method, and our own script averages over energy, so counts and shares are approximate.", "A shell's centre is the mean energy of the middle 80% of its filled states, over all its element's atoms, and its marks are the means around their 10% and 90% points. Its count includes its share of the bonds, so a formally empty shell has one too.", "What a shell has below the lowest energy that is counted, as in the 2s bands of N, O and F, is left out, so its count can be short.", "Energies are from the valence-band top, and states are counted down to −12 eV, or −17 for Ba 5p. A shell may have gaps between its marks, so its centre is a mean and needn't be a level. Weight in a distant band can pull a mark far out, and the centre too.", "The U lowers the filled states of the shell that it acts on and raises the empty ones, so these figures depend on its size.", "The shares of the highest filled and the lowest empty state are means over any states that are degenerate with them. Those within 0.3 eV can differ, since a flatter band nearby can outweigh that state.", "The rest of the states lies in shells that aren't named, such as most elements' outer s, or in no orbital, as between the atoms. Most metals' empty p shells aren't projected on, so their neighbours' counts and shares take in part of that weight.", "The empty d shell of Ba is projected on for the shares, and not for the counts.", "The d shells of Ba and Tb are wide enough to take in part of the neighbours' states, so their weight in the filled states can be too high.", "These states are calculated without spin–orbit coupling, which would split Ba 5p.", "The remaining notes are on the crystal's structure and ground state.", "Tb is calculated as trivalent, with its 4f electrons held in the core, so their moment and levels are left out. Its PAW file is pslibrary's, regenerated with an added f projector that was set by agreement with VASP.", "Tb's filled 4f level can really lie above the anions' bands, and narrow the gap greatly.", "In our tests on ten oxides and oxychlorides of divalent Cu, the gap in r²SCAN with a U missed measured ones by 0.4 eV on average, and was from 1.0 too narrow to 0.4 too wide.", "r²SCAN+U can choose the wrong magnetic order, or give one to a crystal that really has none."], "caution": "The crystal's structure or ground state is in some doubt; see the notes after the results.", "values": {"filled_shells": {"Ba 5p": {"electrons_per_atom": 5.9, "centre_eV": -11.22, "lower_mark_eV": -11.5, "upper_mark_eV": -10.0}, "Tb 5d": {"electrons_per_atom": 1.2, "centre_eV": -3.28, "lower_mark_eV": -5.2, "upper_mark_eV": -1.4}, "Cu 3d": {"electrons_per_atom": 9.2, "centre_eV": -3.68, "lower_mark_eV": -5.4, "upper_mark_eV": -1.4}, "Ti 3d": {"electrons_per_atom": 1.9, "centre_eV": -3.85, "lower_mark_eV": -5.0, "upper_mark_eV": -1.9}, "O 2p": {"electrons_per_atom": 5.1, "centre_eV": -2.67, "lower_mark_eV": -4.9, "upper_mark_eV": -0.9}}, "shares_within_0.3_eV_of_the_valence_band_top_percent": {"O 2p": 71, "Cu 3d": 23, "Tb 5d": 1, "the rest": 4}, "shares_within_0.3_eV_of_the_conduction_band_bottom_percent": {"Cu 3d": 67, "O 2p": 19, "Tb 5d": 1, "the rest": 14}, "shares_of_the_highest_filled_state_percent": {"O 2p": 74, "Cu 3d": 22, "Tb 5d": 1, "the rest": 3}, "shares_of_the_lowest_empty_state_percent": {"Cu 3d": 69, "O 2p": 14, "Tb 5d": 1, "the rest": 15}}, "structure": {"cell": {"a": 3.88, "c": 15.687}, "sites": [["Ba", "2g", 0, 0, 0.2689], ["Tb", "1a", 0, 0, 0], ["Tb", "1b", 0, 0, 0.5], ["Cu", "2h", 0.5, 0.5, 0.3965], ["Ti", "2h", 0.5, 0.5, 0.1249], ["O", "1c", 0.5, 0.5, 0], ["O", "2h", 0.5, 0.5, 0.2435], ["O", "4i", 0, 0.5, 0.1101], ["O", "4i", 0, 0.5, 0.4085]], "relaxed_in": "r²SCAN+U (U = 3 eV on Cu and 1.4 eV on Ti)", "starting_structure": "a calculated one from the Materials Project"}, "ground_state": {"method": "r²SCAN+U", "program": "our DFT code", "energy_above_hull_meV_per_atom": 37, "magnetic_order_without_4f_moments": "antiferromagnetic"}, "notes_on_the_results": {"notes": ["The highest energy at which Ba 5p holds most of the states is −10.81 eV, and the next band begins 4.05 eV above that.", "The remaining notes are on the crystal's structure and ground state.", "The electrons with a U may settle in several states, and this is the lowest that a search found in this cell."]}, "run_times": {"this_property": ["Our DFT code, r²SCAN+U single point with density of states, 2 runs (38 atoms, 75 k-points, 400-point k-mesh for the density of states, spin-polarised): 5.0 to 5.7 min each on 16 vCPUs (AMD EPYC).", "Of these, the runs added for the analysis of the shells (methods run: r²SCAN+U) used 79 vCPU-minutes.", "Of these, the runs added for the analysis of the band edges (methods run: r²SCAN+U) used 91 vCPU-minutes.", "A calculation may also rest on runs that weren't added for it."]}}